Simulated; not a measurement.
{"formula": "Cr2NiRh", "space_group": "Pmmn", "property": "altermagnetism and spin splitting", "method": {"name": "r²SCAN", "program": "dft", "known_error": "Its classing of a given order agreed with a second analysis for all 137 antiferromagnets in our tests, so it is as sure as the calculated order and structure."}, "notes": ["In the calculated order, spins are opposed in all of the Cr–Cr pairs at 2.62 Å and in none at 3.69 Å. The real crystal's pattern can be another.", "The remaining notes are on the crystal's structure and ground state.", "r²SCAN puts the magnetic metals Cr, Fe and Co too low in energy beside many of their compounds, so one that has been made can seem unstable, most of all where that element is among its competing phases.", "r²SCAN can give a metal moments that are too large, or that the real one lacks, and can choose the wrong order.", "r²SCAN's large moments on Cr made several metals' volumes over 5% too large in our tests."], "structure": {"origin_choice": 2, "cell": {"a": 4.208, "b": 5.223, "c": 4.609}, "sites": [["Cr", "4e", 0.25, 0.0006, 0.1713], ["Ni", "2a", 0.25, 0.25, 0.6715], ["Rh", "2b", 0.25, 0.75, 0.6605]], "relaxed_in": "r²SCAN", "starting_structure": "a calculated one from the Alexandria database"}, "values": {"is_altermagnet": false, "largest_spin_moment_within_a_sphere_μB": 2.72, "best_other_order_less_best_altermagnet_meV_per_magnetic_atom": -193}, "ground_state": {"method": "r²SCAN", "program": "dft", "energy_above_hull_meV_per_atom": 16, "magnetic_order": "antiferromagnetic"}, "notes_on_the_results": {"notes": ["It isn't an altermagnet, since a translation takes one spin's atoms to the other's, which makes the two spins' bands the same at every k-point. Of the orders that were searched, the best altermagnet lies 193 meV per Cr higher. That compares the best order of each sort on the structure and k-points of the search's rougher runs, and so leaves out what each gains by relaxing."]}}